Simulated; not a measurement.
{"formula": "SnTaS2", "space_group": "P6_3/mmc", "property": "optical response and colour of a metal", "method": {"name": "r²SCAN", "program": "dft", "known_error": "In our tests on 21 metals, its reflectance near 633 nm missed the measured one by 4 percentage points in the median, but by 19 to 28 in copper, TiN and AuAl₂, and in an earlier test by 38 in VN."}, "notes": ["The spectrum is that of independent particles, without local fields or spin–orbit coupling. The free electrons' damping isn't calculated, but taken as 0.1 eV. The transitions between bands are smeared by 0.1 eV, and their lifetimes, which would smooth peaks and dips, are left out.", "A reflectance is a flat surface's at normal incidence, and the colour is that of its mirror reflection in daylight. They and ε are means over polarisations. The film is free-standing and has that mean ε, and the sunlight is AM1.5G. The sphere is far smaller than the wavelength, and a value for a range is a mean over photon energy. The dip is the lowest clear local minimum from 390 to 750 nm, and its place is only rough.", "The lowest plasmon is taken as the first energy at which ε₁ rises through zero with an ε₂ under 2, or under 5 if that zero is sharp. The strongest peak of energy loss can lie far higher. Over 8 eV ε₁ often grazes zero, so the plasmon can be many eV wide, and another zero could have counted. Its energy hasn't been tested against measurement."], "values": {"unscreened_plasma_energy_of_free_electrons_eV": 4.34, "least_unscreened_plasma_energy_over_polarisations_eV": 2.4, "polarisation_of_plasmon_and_onset": "across c", "lowest_plasmon_eV": 19.54, "interband_onset_eV": null, "reflectance_percent": {"450 nm": 36, "550 nm": 40, "633 nm": 49, "650 nm": 52}, "permittivity_at_633_nm": {"ε1": -1.9, "ε2": 9.4}, "dip_in_reflectance": {"wavelength_nm": 480, "reflectance_percent": 32}, "interband_ε2": {"0.5 eV": 23, "0.75 eV": 7.5, "1 eV": 12, "1.25 eV": 9.3, "1.5 eV": 9.3, "2 eV": 8.7, "3 eV": 9.3, "5 eV": 9.2}, "plasmonic_quality_−ε1/ε2_at_633_nm": 0.2, "colour_CIELAB": {"L*": 70, "a*": 7, "b*": 6, "C*": 9}, "sunlight_absorbed_by_an_opaque_piece_percent": 49, "daylight_through_a_10_nm_film_percent": 50, "width_of_hyperbolic_range_eV": 0.63, "absorption_of_a_small_sphere_in_water_um2_per_um3": {"400 to 700 nm": 20, "700 to 1350 nm": 6.2}, "mean_interband_ε2_from_800_to_2500_nm": 10}, "structure": {"cell": {"a": 3.328, "c": 17.54}, "sites": [["Sn", "2a", 0, 0, 0], ["Ta", "2c", "1/3", "2/3", 0.25], ["S", "4e", 0, 0, 0.1616]], "relaxed_in": "r²SCAN", "starting_structure": "a measured one from the Crystallography Open Database"}, "ground_state": {"method": "r²SCAN", "program": "dft", "energy_above_hull_meV_per_atom": 2, "magnetic_order": "none"}, "notes_on_the_results": {"notes": ["The DFT code found the electrons' ground state again for the spectrum, with its own PAW datasets, at the structure that an earlier build had relaxed. The spectrum's ε₁ includes, at each photon energy, the part from the empty bands above those that are summed, and from the atoms' cores where their datasets allow that.", "The free electrons' plasma energy is 4.34 eV (5.0 across c and 2.4 along c). The plasmon is given for light polarised across c, where the crystal conducts best. That polarisation's ε₁ first rises through zero at 2.45 eV, but with an ε₂ of 6.9 that is too damped to count as a plasmon. The lowest zero that is sharp, or has little loss, is the plasmon at 19.54 eV.", "Up to 8 eV, the mean ε₂ of the transitions between bands has local peaks of 13 at 1.0 eV, 17 at 1.7 eV, 9.3 at 3.0 eV and 13 at 5.4 eV. For light polarised across c, the ε₂ of the transitions between bands is already over 1 at 0.3 eV, the lowest energy that is looked at, so no onset is given. A clear window, in which it stays under 1 just above the plasmon, is looked for only where the plasmon lies under 5 eV.", "At 633 nm, by axis, ε is −5.4 + 9.8i across c and 5.0 + 8.7i along c. Depending on the polarisation, it reflects 56% across c and 34% along c, a contrast of 23 points by the unrounded values.", "Between 0.5 and 5 eV, a small sphere of it in water absorbs with its most prominent peak at 4.28 eV, where its cross-section for each volume is 45 μm² per μm³ and ε is −0.09 + 5.4i for the polarisation that absorbs most. The sphere's plasmon needs ε₁ near −3.5 and a small ε₂.", "From 0.70 eV to 1.33 eV the crystal is hyperbolic: ε₁ is negative for one polarisation and positive for another, and in both larger in size than ε₂. The loss matters least at 0.92 eV, where ε is −27 + 17i across c and 9.0 + 5.6i along c. Its lower end is set by the positive ε₁, where ε is 4.9 + 5.0i along c. Its upper end is set by the negative ε₁, where ε is −11 + 12i across c.", "The remaining notes are on the crystal's structure and ground state.", "Spin–orbit coupling takes the ground state's density of states at the Fermi level from 0.25 to 0.31 per eV per atom. The coupling's change in the states at the Fermi level is only rough, above all near a band's edge, since its tetrahedra aren't corrected for the bands' curvature."]}, "run_times": {"this_property": ["r²SCAN single point with independent-particle optics (8 atoms, 507 k-points, 60 empty bands, k·p interpolation between the k-points): 19 s on 16 vCPUs (Intel Xeon)."]}}